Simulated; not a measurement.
{"material": "amorphous Si₆₆N₃₄ at 2.551 g/cm³", "nominal_atomic_percent": {"N": 34.0, "Si": 66.0}, "how_its_cells_were_made": "Learned potentials (NEPs) cooled 6 melts of about 100 atoms (starting temperature 3000 to 3900 K) at 5.3 to 97 K/ps, at the stated density. Of several coolings of each, the amorphous one of lowest energy was annealed by the learned potential PET-MAD. The amorphous ones were 6 from NEP89. VASP, in r²SCAN+rVV10 without spin, then relaxed each glass's atoms at 0 K. Springs hindered gas molecules from forming while it was hot. The density is an input. So fast a quench leaves far more dangling bonds than a real film has, and the composition may really crystallise or unmix.", "cells": 6, "density": {"method": "It's an input.", "g_per_cm3": 2.55}, "pressure": {"method": "The static pressure at that density, in r²SCAN+rVV10 by our DFT code.", "known_error": "It was within 1.5 GPa of VASP's in 19 films. It depends on the quench, and isn't a prediction of a deposited film's stress.", "gpa": -2.1}, "thermal_conductivity": {"method": "Calculated by the harmonic theory of Allen and Feldman, in r²SCAN+rVV10 without spin, by our plane-wave PAW DFT code. That relaxed each cell's atoms again at its volume, to 0.003 eV/Å, and found its force constants by perturbation theory, at 500 eV and the k-point (¼, ¼, ¼). They were interpolated to 4×4×4 wavevectors. The long-ranged forces of the Born charges are left out in every cell, and the levels there are smeared by 0.05 eV. A mode's diffusivity sums its couplings to the others by the heat flux, and we gave that sum's delta function a Gaussian's standard deviation of 1.4 meV, which is four spacings of the lower half of the modes. The modes have Bose–Einstein statistics, and the structure is frozen at every temperature. Anharmonicity, the long free paths of sound waves, any electrons' heat and a film's interfaces are left out.", "known_error": "It failed its check, and can read far too low. For 17 films of silicon nitride, silicon and carbon at room temperature, it gave a median 0.7 of the measured value, and 0.4 to 1.0 for eight in ten. It told them apart no better than one constant does. Hydrogenated silicon came out at a third of the measured value, and a bulk diamond-like carbon at under a tenth. Three carbon films read 0.8 to 1.5 at room temperature, and 0.4 to 0.9 at 100 K.", "numerical_tests": "In tests on ten networks' cells, more k-points moved the value at 300 K by 1% or less, and the Born charges' forces by up to 3%. Twice the atoms raised silicon's by 11%. VASP's force constants, with our own sum, agreed within about 1% in one cell.", "cautions": ["Some of these results are doubtful; see the notes after them."], "at_300_k_w_per_m_k": 0.899, "its_standard_error_over_the_cells": 0.01, "by_cell_at_300_k_w_per_m_k": {"1": 0.879, "2": 0.913, "3": 0.861, "4": 0.882, "5": 0.917, "6": 0.943}, "thermal_diffusivity_at_300_k_mm2_per_s": 0.493, "by_temperature_w_per_m_k": {"100 K": 0.431, "150 K": 0.628, "200 K": 0.757, "250 K": 0.842, "300 K": 0.899, "400 K": 0.968, "500 K": 1.01, "600 K": 1.03}, "notes_on_the_results": {"cautions": ["In every cell, halving or doubling the Gaussian changes the value at 100 K by 14 to 17%.", "Cell 3: Its response to a field was very uneven, or off by over 10% by the program's estimate, so it was run again without the field."]}}, "minimum_thermal_conductivity": {"method": "Cahill and Pohl's formula, for comparison, with the speeds of sound from Voigt's averages of VASP's r²SCAN+rVV10 elastic constants. For those a learned potential proposed how the ions follow a strain.", "known_error": "For 17 films, the value at 300 K was a median 0.75 of the measured one, and 0.55 to 1.5 for eight in ten. It told them apart no better than one constant does.", "longitudinal_and_transverse_speeds_km_per_s": [8.71, 5.12], "at_300_k_w_per_m_k": 1.3, "at_high_temperature_w_per_m_k": 1.7}, "thermodynamics": {"method": "Our harmonic sums over the same r²SCAN+rVV10 modes of our DFT code, at constant volume.", "known_error": "They weren't checked against measurements. They leave out anharmonicity, expansion, the glass transition and the configurational entropy.", "heat_capacity_j_per_g_k": {"100 K": 0.226, "150 K": 0.389, "200 K": 0.525, "250 K": 0.632, "300 K": 0.715, "400 K": 0.83, "500 K": 0.901, "600 K": 0.945}, "vibrational_entropy_at_300_k_j_per_k_and_mole_of_atoms": 14.5, "zero_point_energy_mev_per_atom": 86.7}, "vibrations": {"method": "Our sums over the same harmonic r²SCAN+rVV10 modes and Allen–Feldman diffusivities of our DFT code, with the cells pooled. A participation ratio is 1 where all atoms share a mode's energy equally.", "known_error": "They weren't checked against measurements. In four cells of various glasses, VASP's wavenumbers agreed within about 5 cm⁻¹ (root mean square). So small a cell describes the lowest band poorly, and overstates a localised mode's participation ratio.", "columns": ["per cent of the modes", "their mean diffusivity in mm²/s", "per cent of the conductivity at 300 K", "their mean participation ratio at Γ"], "by_wavenumber_per_cm": {"0 to 100": [2.1, 2.025, 12.7, 0.23], "100 to 200": [14.3, 0.693, 28.8, 0.4], "200 to 300": [14.3, 0.63, 24.2, 0.5], "300 to 400": [16.5, 0.475, 19.0, 0.47], "400 to 500": [16.2, 0.28, 9.6, 0.38], "500 to 600": [9.3, 0.19, 3.1, 0.27], "600 to 700": [5.2, 0.153, 1.2, 0.2], "700 to 800": [5.3, 0.048, 0.3, 0.09], "800 to 900": [8.6, 0.081, 0.6, 0.14], "900 to 1000": [6.5, 0.099, 0.4, 0.14], "1000 to 1100": [1.6, 0.071, 0.1, 0.09], "1100 to 1200": [0.1, 0.0, 0.0, 0.02], "1200 to 1300": [0.1, 0.0, 0.0, 0.02]}}, "run_times": ["r²SCAN+rVV10 relaxation, perturbation theory and Allen–Feldman sums in our DFT code, 6 runs (100 atoms): 557 to 665 s each on 16 vCPUs (AMD EPYC).", "r²SCAN+rVV10 relaxation, perturbation theory with a field and Allen–Feldman sums in our DFT code (100 atoms): 675 s on 16 vCPUs (AMD EPYC)."]}